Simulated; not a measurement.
{"title": "HF breaking the last Si–Ge back bond of (*Ge)SiH₂(OH), with H₂O as the proton's relay, on Ge(111), with one H on each top Ge atom", "sort": "cleavage of the last back bond", "process": "chemical etching, by neutral molecules or atoms in a vacuum, with no ions, light or solvent", "equation": "(*Ge)SiH₂(OH) + HF(g) + H₂O(g) → *GeH + H₂O(g) + SiH₂F(OH)(g)", "notation": "A star marks an atom that is bound to the rest of the solid, a dot a dangling bond, and (g) one molecule or atom in the gas.", "surface": "Ge(111), with one H on each top Ge atom. In place of one H, a further Si atom with H, H and OH was bound to the surface.", "molecules": ["HF, hydrogen fluoride", "H₂O, water"], "series": [{"series": "A molecule breaks one of a surface atom's bonds (the etchant: HF; the surface: Ge(111), with one H on each top Ge atom; the site: 1; the bond: to *Ge (a back bond); the atom's end groups: H₂(OH); the atom's bonds to the solid: 1; the added atom: Si)", "what_changes": "the proton's relay", "here": "H₂O"}, {"series": "A molecule breaks one of a surface atom's bonds (the etchant: HF; the proton's relay: H₂O; the surface: Ge(111), with one H on each top Ge atom; the site: 1; the bond: to *Ge (a back bond); the atom's bonds to the solid: 1; the added atom: Si)", "what_changes": "the atom's end groups", "here": "H₂(OH)"}], "method": {"slab": "The slab was cut from the bulk crystal, with 3 bilayers and an H-capped back. The lowest bilayer and its H are held. For this record DFT relaxed all but the 27 held atoms of the slab's 76 (Ge₅₄SiH₂₀O), in a periodic cell of 12.00 by 12.00 Å at 120° (1.25 nm²) that is 27.5 Å high. The cell's sides and the held atoms' places were set beforehand, with our DFT code, another plane-wave PAW code.", "dft": "Plane-wave PAW DFT in VASP 6.6.1, with a cutoff of 500 eV, a 2×2 mesh of k-points shifted from Γ by 0.5 and 0.5 of a step, Gaussian smearing of 0.01 eV and a dipole correction. Each gas is one molecule in a box, at the same cutoff. The PAW datasets are VASP's F_GW_new, Ge_GW, Ge_d, H_GW, O_GW_new and Si, whose projectors are applied in real space on slabs. Of an element's two, the one with the d shell as valence is for its atoms in the bonds that the search named, those that leave, those bound to N, O or F before the step, and a gas's. Structures were converged on r²SCAN+rVV10's own forces, to 0.045 eV/Å unless a doubt says otherwise, by our optimiser, in which a learned potential only chooses the next point. Each energy is then a single point from a fresh start, with its total moment held at a whole number. Where a closed shell on a slab had orbitals that polarise easily, or a narrow gap, a start with opposed moments was tried too, and a triplet if that won, if the gap was narrow or, in r²SCAN+rVV10, if one atom had filled and empty levels close together. A molecule with a small gap was tried at other total moments. Other methods began from r²SCAN+rVV10's moments, and on a slab kept an open shell's total. The lowest state is given, and that search can miss a lower one. The values in HSE06-D3(BJ), rev-vdW-DF2 and RPBE are such single points on r²SCAN+rVV10's structures, and not those methods' own minima or saddles. RPBE has no dispersion term, so can put a state that dispersion binds, as it does a large adsorbed molecule, far too high. Short launches in RPBE start each run, seed its spins, and print the charges of r²SCAN+rVV10's orbitals, which they then hold still. Their energies and forces, of which VASP can warn, aren't used. HSE06's exact exchange is on VASP's coarser grid (PRECFOCK = Fast), which by an estimate puts about 1% of such cases off by 0.02 to 0.05 eV, or over 10% of a small value.", "search": "Paths were searched with the potential PET-MAD (PET-MAD-S 1.6, learned from r²SCAN without spin), with D3(BJ) added. From 1 choice of reacting atoms it relaxed 179 poses with the bonds half made, tried to climb from 30 of them to saddles, and drove the bonds from 16 other starts, and found 18 paths, repeats included. 6 of the lowest paths were then tried in DFT. The record gives one that runs downhill from the gas if there is one, and otherwise the lowest, preferring those without side reactions. Each saddle has a negative curvature in DFT, and was followed down on both sides. A lower path, or another reaction altogether, may exist. Any barrier between the gas and the path's start wasn't searched for in DFT. Beside those counts, a second search from 36 new starts, with another learned potential, offered DFT one further path. The lowest product was also sought by a second search, from new starts. Adsorbed forms were then sought again, by 234 relaxations on PET-MAD, this time also keeping those in which a proton passes to a base. DFT relaxed 1 of the new forms.", "clusters": "A value “on a cluster” is the slab's in HSE06-D3(BJ), plus the named method's less HSE06-D3(BJ)'s on H15FGe4O2Si, which is cut from each structure around the reacting atoms, with H on its 9 cut bonds. A gas is its own cluster. Those runs are PySCF's, all-electron and scalar-relativistic (X2C), with density fitting and no counterpoise correction. The functionals are in x2c-TZVPPall with added diffuse functions, and the VV10 and rVV10 terms are evaluated on densities that were converged without them. CCSD(T) is on restricted Hartree–Fock orbitals in x2c-TZVPPall, with a frozen core, and without the empty natural orbitals that MP2 and HSE06 hardly fill. MP2 adds those orbitals and the step to x2c-QZVPPall with diffuse functions, without extrapolating. Whatever the cluster leaves out, such as most of a molecule's binding by dispersion, stays the hybrid's. As a test of the cut, the change from r²SCAN+rVV10 to HSE06-D3(BJ) in the barrier differs by 0.01 eV between cluster and slab, or 1% of that value. In six steps of deposition, ωB97M-V's values on a cluster lay a mean 0.07 eV (6%) from its values on the whole slab in our DFT code, mostly binding more, and 0.19 eV (25%) for one adsorption.", "zero_point_terms": "They are harmonic, from the vibrations of 14 atoms at and around the reacting bonds, with all the others held. DFT's are from central differences of 0.03 Å, which soften the turning of an X–H, so that a free H₂'s or HF's reads up to about 200i cm⁻¹. "}, "known_errors": ["Where 17 saddles from the same search were set against experiments, mostly for small molecules on silicon and metals, r²SCAN+rVV10's energy from the gas was off by 0.38 eV on average (70% of their mean size), and too low in 16. Against seven measured activation energies of eliminations from silanes, halodisilanes and germanes in the gas, r²SCAN+rVV10 with zero-point terms was off by 0.18 eV on average (8%), and missed our mark on the changes between like reactions (0.28 eV off, or about 100% of their mean size). On those molecules ωB97M-V (7%) and CCSD(T) (5%) met our marks. The highest step of one atom's removal didn't predict the measured activation energies of eight whole etches of Si and SiO₂, and missed our mark. Three of those, all by halogens or their atoms, had a stage for which no path to a stable product was found, and the other five were off by 0.8 eV on average (about 80%). These checks, and any counts of repeated searches, are from calculations in our DFT code, another code. The quickest 26 of 28 steps that were searched afresh in both codes had the same sort of outcome, though in one a search found only a part of the path. Their r²SCAN+rVV10 barriers and other energies differed by a mean 0.018 eV (under 2%), and by at most 0.05 eV but for two reaction energies (0.13 and 0.28 eV), whose searches probably found different products. The other 2 weren't compared.", "In a random 44 steps with a whole barrier, a harder search from another seed moved that by a mean 0.04 eV (3%), and lowered no highest saddle by over 0.05 eV, but in two it found only a barrier 0.3 or 0.5 eV (5 or 48%) higher. Of eight with a partial or stray path, it lowered one by 1.05 eV (75% of those barriers' mean). Of 11 with no barrier, it gave a saddle in one. ", "Energies are electronic ones, extrapolated to no smearing, with no zero-point, thermal or entropy terms and no spin–orbit coupling. They hold for this slab and coverage, and the slab's size wasn't varied for this case.", "A lower adsorbed form may still lie nearby. "], "reacting_bonds": {"mechanism_searched": "The reacting Si atom gains F, and the Ge atom from which it parts gains H. The proton goes by way of H₂O, which takes it and gives up one of its own.", "site_and_mechanism": "by a relay", "bonds_to_form": ["Si72–F77", "O79–H78", "Ge46–H80"], "bonds_to_break": ["F77–H78", "O79–H80", "Si72–Ge46"]}, "outcome": "Two saddles were found on the path.", "values": [{"quantity": "barrier", "definition": "The energy of saddle 1 less that of the path's start. It's the path's largest rise from a minimum to a later saddle.", "eV": {"r²SCAN+rVV10": 0.95, "CCSD(T) on a cluster": 1.15, "HSE06-D3(BJ)": 1.1, "rev-vdW-DF2": 0.9, "RPBE": 1.14, "ωB97M-V on a cluster": 1.05}, "agreement": "The slab's 3 methods with dispersion span 0.20 eV, or 21% of r²SCAN+rVV10's value.", "zero_point_term_to_add_eV": {"r²SCAN+rVV10": 0.03}}, {"quantity": "saddle's energy from the gas", "definition": "The energy of saddle 1 less that of the reactants apart. It's negative where the saddle lies below the gas's level.", "eV": {"r²SCAN+rVV10": -0.01, "CCSD(T) on a cluster": 0.35, "HSE06-D3(BJ)": 0.19, "rev-vdW-DF2": -0.02, "RPBE": 0.65, "ωB97M-V on a cluster": 0.2}, "agreement": "The slab's 3 methods with dispersion lie on both sides of zero, and span 0.21 eV.", "zero_point_term_to_add_eV": {"r²SCAN+rVV10": 0.19}}, {"quantity": "reverse barrier", "definition": "The energy of saddle 1 less that of the path's end. It's the largest such rise on the way back from the path's end.", "eV": {"r²SCAN+rVV10": 1.53, "CCSD(T) on a cluster": 1.87, "HSE06-D3(BJ)": 1.56, "rev-vdW-DF2": 1.37, "RPBE": 1.73, "ωB97M-V on a cluster": 1.76}, "agreement": "The slab's 3 methods with dispersion span 0.19 eV, or 12% of r²SCAN+rVV10's value.", "zero_point_term_to_add_eV": {"r²SCAN+rVV10": 0.1}}, {"quantity": "adsorption energy", "definition": "The energy of the path's start less that of the reactants apart. It's negative where the gas binds, before it reacts. Only places near the reacting sites were searched.", "eV": {"r²SCAN+rVV10": -0.96, "CCSD(T) on a cluster": -0.8, "HSE06-D3(BJ)": -0.91, "rev-vdW-DF2": -0.92, "RPBE": -0.49, "ωB97M-V on a cluster": -0.86}, "agreement": "The slab's 3 methods with dispersion agree on the sign, and span 0.05 eV, or 5% of r²SCAN+rVV10's value. RPBE, without dispersion, has the same sign as r²SCAN+rVV10.", "zero_point_term_to_add_eV": {"r²SCAN+rVV10": 0.16}}, {"quantity": "reaction energy", "definition": "The energy of the products apart less that of the reactants apart. It's negative where the step releases energy. The surface after was relaxed from this path's end, and may not be in its lowest form.", "eV": {"r²SCAN+rVV10": -1.13, "CCSD(T) on a cluster": -1.08, "HSE06-D3(BJ)": -0.87, "rev-vdW-DF2": -0.99, "RPBE": -1.25, "ωB97M-V on a cluster": -1.1}, "agreement": "The slab's 3 methods with dispersion agree on the sign, and span 0.26 eV, or 23% of r²SCAN+rVV10's value. RPBE, without dispersion, has the same sign as r²SCAN+rVV10.", "zero_point_term_to_add_eV": {"r²SCAN+rVV10": 0.01}}, {"quantity": "reaction energy before anything leaves", "definition": "The energy of the path's end less that of the reactants apart.", "eV": {"r²SCAN+rVV10": -1.55, "CCSD(T) on a cluster": -1.52, "HSE06-D3(BJ)": -1.37, "rev-vdW-DF2": -1.39, "RPBE": -1.08, "ωB97M-V on a cluster": -1.57}, "agreement": "The slab's 3 methods with dispersion agree on the sign, and span 0.18 eV, or 12% of r²SCAN+rVV10's value. RPBE, without dispersion, has the same sign as r²SCAN+rVV10.", "zero_point_term_to_add_eV": {"r²SCAN+rVV10": 0.09}}, {"quantity": "desorption energy of what leaves", "definition": "The energy of the products apart less that of the path's end. It includes the surface's relaxation afterwards, and no barrier to it was searched for.", "eV": {"r²SCAN+rVV10": 0.42, "CCSD(T) on a cluster": 0.44, "HSE06-D3(BJ)": 0.5, "rev-vdW-DF2": 0.4, "RPBE": -0.17, "ωB97M-V on a cluster": 0.47}, "agreement": "The slab's 3 methods with dispersion agree on the sign, and span 0.10 eV, or 24% of r²SCAN+rVV10's value. RPBE, without dispersion, has the opposite sign to r²SCAN+rVV10.", "zero_point_term_to_add_eV": {"r²SCAN+rVV10": -0.08}}], "rate_constants": {"about": "log₁₀ of rates in s⁻¹ over one saddle at one site, by harmonic transition-state theory. Each takes its method's energies, and r²SCAN+rVV10's quantum vibrations of the atoms that the zero-point terms cover, with those under 50 cm⁻¹ raised to that. The spread is that of the methods with dispersion. It isn't the whole error, since tunnelling, other paths, anharmonic motion and the other atoms' entropy are left out. None is given where a barrier is too low for the theory, or from a molecule that the method binds by under 3kT. They haven't been checked against measurements, and aren't rates of growth or etching.", "tables": [{"of": "From the path's start over saddle 1. The molecule can desorb instead, so this doesn't rank gases by how readily they react.", "rates": [{"celsius": 25, "log10_per_second": {"r²SCAN+rVV10": -5.7, "CCSD(T) on a cluster": -9.1, "HSE06-D3(BJ)": -8.2, "rev-vdW-DF2": -4.9, "RPBE": -8.9, "ωB97M-V on a cluster": -7.4}, "spread_in_decades": 4.2}, {"celsius": 250, "log10_per_second": {"r²SCAN+rVV10": 1.0, "CCSD(T) on a cluster": -0.9, "HSE06-D3(BJ)": -0.4, "rev-vdW-DF2": 1.5, "RPBE": -0.8, "ωB97M-V on a cluster": 0.0}, "spread_in_decades": 2.4}, {"celsius": 600, "log10_per_second": {"r²SCAN+rVV10": 4.5, "CCSD(T) on a cluster": 3.3, "HSE06-D3(BJ)": 3.7, "rev-vdW-DF2": 4.8, "RPBE": 3.4, "ωB97M-V on a cluster": 3.9}, "spread_in_decades": 1.5}]}, {"of": "Backwards from the path's end over saddle 1. The molecule can desorb instead, so this doesn't rank gases by how readily they react.", "rates": [{"celsius": 25, "log10_per_second": {"r²SCAN+rVV10": -17.6, "CCSD(T) on a cluster": -23.3, "HSE06-D3(BJ)": -18.0, "rev-vdW-DF2": -14.9, "RPBE": null, "ωB97M-V on a cluster": -21.5}, "spread_in_decades": 8.4}, {"celsius": 250, "log10_per_second": {"r²SCAN+rVV10": -6.3, "CCSD(T) on a cluster": -9.5, "HSE06-D3(BJ)": -6.5, "rev-vdW-DF2": -4.7, "RPBE": null, "ωB97M-V on a cluster": -8.5}, "spread_in_decades": 4.8}, {"celsius": 600, "log10_per_second": {"r²SCAN+rVV10": -0.4, "CCSD(T) on a cluster": -2.4, "HSE06-D3(BJ)": -0.6, "rev-vdW-DF2": 0.5, "RPBE": null, "ωB97M-V on a cluster": -1.8}, "spread_in_decades": 2.9}]}]}, "notes": ["A separate search over sites and conformers found no product of this equation alone that lies more than 0.05 eV below this path's."], "states": {"about": "All of these are r²SCAN+rVV10's, unless a key names another method. An atom's number is its place in the cell, and a bonded neighbour is any atom within about 1.3 times the sum of the covalent radii, which at a saddle can be a mere contact. Energies count from the surface before the step, with any arriving gas far away. An imaginary wavenumber is from DFT's curvature along a direction that the optimiser's model gave, so its size is roughly a lower limit. Stiff vibrations are the harmonic ones above 1300 cm⁻¹, of the atoms around the reacting bonds alone. A slab's gap and edges are those of the whole thin slab at its k-points, surface states and underside included, so they aren't the material's own. Those points omit Γ, so they can overstate even the slab's gap, and serve only to compare states. Where a molecule has no bound empty level, its LUMO is a state of its box. The dipole is the whole cell's, and is positive where its positive end is on top. Bader's charges are left out where their basins were doubtful, and on a slab with covalent bonds between like atoms, where their signs can mislead. Hirshfeld's are on another scale, and are usually several times smaller. ", "in_order": [{"state": "the surface before the step", "is": "a minimum", "lengths_Å": {"Si72–Ge46": 2.38}, "stiff_vibrations_per_cm": [2177, 2225, 3753], "bonded_neighbours_Å": {"Ge46": "Si72 2.38, Ge39 2.44, Ge40 2.44, Ge37 2.45", "Si72": "H73 1.48, H74 1.49, O75 1.65, Ge46 2.38"}, "hirshfeld_charges_e": {"Ge46": -0.01, "Si72": 0.31}, "gap_eV": {"r²SCAN+rVV10": 1.48, "HSE06-D3(BJ)": 1.82}, "band_edges_from_the_vacuum_eV": {"r²SCAN+rVV10": {"highest_filled": -4.84, "lowest_empty": -3.36}, "HSE06-D3(BJ)": {"highest_filled": -5.03, "lowest_empty": -3.21}}, "dipole_e_Å": -0.11}, {"state": "the first arriving gas", "is": "a molecule of HF", "lengths_Å": {"F77–H78": 0.92}, "stiff_vibrations_per_cm": [4055], "bonded_neighbours_Å": {"F77": "H78 0.92", "H78": "F77 0.92"}, "hirshfeld_charges_e": {"F77": -0.22, "H78": 0.22}, "homo_lumo_gap_eV": {"r²SCAN+rVV10": 9.72, "HSE06-D3(BJ)": 10.73}}, {"state": "the second arriving gas", "is": "a molecule of H₂O", "lengths_Å": {"O79–H80": 0.96}, "stiff_vibrations_per_cm": [1629, 3778, 3882], "bonded_neighbours_Å": {"O79": "H80 0.96, H81 0.96", "H80": "O79 0.96"}, "hirshfeld_charges_e": {"O79": -0.31, "H80": 0.15}, "homo_lumo_gap_eV": {"r²SCAN+rVV10": 7.19, "HSE06-D3(BJ)": 7.95}}, {"state": "the path's start", "is": "a minimum", "energy_eV": -0.96, "lengths_Å": {"Si72–F77": 3.73, "O79–H78": 1.52, "Ge46–H80": 6.11, "F77–H78": 0.97, "O79–H80": 0.97, "Si72–Ge46": 2.39}, "stiff_vibrations_per_cm": [1622, 2172, 2200, 2991, 3522, 3618, 3706], "bonded_neighbours_Å": {"Ge46": "Si72 2.39, Ge40 2.44, Ge37 2.44, Ge39 2.45", "Si72": "H73 1.48, H74 1.49, O75 1.63, Ge46 2.39", "F77": "H78 0.97", "H78": "F77 0.97", "O79": "H80 0.97, H81 0.97", "H80": "O79 0.97"}, "hirshfeld_charges_e": {"Ge46": -0.01, "Si72": 0.31, "F77": -0.2, "H78": 0.12, "O79": -0.2, "H80": 0.15}, "gap_eV": {"r²SCAN+rVV10": 1.48, "HSE06-D3(BJ)": 1.81}, "dipole_e_Å": -0.31}, {"state": "saddle 1", "is": "a saddle", "energy_eV": -0.01, "lengths_Å": {"Si72–F77": 1.74, "O79–H78": 1.05, "Ge46–H80": 3.79, "F77–H78": 1.38, "O79–H80": 1.01, "Si72–Ge46": 2.66}, "angles_deg": {"H78–F77–Si72": 131, "Ge46–Si72–F77": 86, "F77–H78–O79": 172, "H80–O79–H78": 107, "O79–H80–Ge46": 83, "Si72–Ge46–H80": 81}, "stiff_vibrations_per_cm": [1623, 1667, 2107, 2206, 2412, 2861, 3018, 3829], "bonded_neighbours_Å": {"Ge46": "Ge40 2.46, Ge39 2.46, Ge37 2.47, Si72 2.66", "Si72": "H74 1.48, H73 1.49, O75 1.66, F77 1.74, Ge46 2.66", "F77": "Si72 1.74", "H78": "O79 1.05", "O79": "H81 1.01, H80 1.01, H78 1.05", "H80": "O79 1.01"}, "hirshfeld_charges_e": {"Ge46": -0.05, "Si72": 0.34, "F77": -0.16, "H78": 0.14, "O79": -0.09, "H80": 0.14}, "gap_eV": {"r²SCAN+rVV10": 1.46, "HSE06-D3(BJ)": 1.79}, "dipole_e_Å": 0.2}, {"state": "intermediate 1", "is": "a minimum", "energy_eV": -0.3, "lengths_Å": {"Si72–F77": 1.64, "O79–H78": 1.0, "Ge46–H80": 3.55, "F77–H78": 1.61, "O79–H80": 1.02, "Si72–Ge46": 3.42}}, {"state": "saddle 2", "is": "a saddle", "energy_eV": -0.22, "lengths_Å": {"Si72–F77": 1.65, "O79–H78": 1.0, "Ge46–H80": 2.81, "F77–H78": 1.56, "O79–H80": 0.99, "Si72–Ge46": 3.6}, "angles_deg": {"H78–F77–Si72": 134, "Ge46–Si72–F77": 80, "F77–H78–O79": 172, "H80–O79–H78": 106, "O79–H80–Ge46": 120, "Si72–Ge46–H80": 79}, "imaginary_wavenumber_per_cm": 249, "stiff_vibrations_per_cm": [1623, 1635, 2298, 2330, 2371, 3103, 3329, 3853], "bonded_neighbours_Å": {"Ge46": "Ge39 2.48, Ge40 2.49, Ge37 2.49", "Si72": "H73 1.46, H74 1.47, O75 1.63, F77 1.65", "F77": "Si72 1.65", "H78": "O79 1.00", "O79": "H80 0.99, H78 1.00, H81 1.04", "H80": "O79 0.99"}, "hirshfeld_charges_e": {"Ge46": -0.11, "Si72": 0.45, "F77": -0.15, "H78": 0.16, "O79": -0.08, "H80": 0.16}, "gap_eV": {"r²SCAN+rVV10": 1.43, "HSE06-D3(BJ)": 1.76}, "dipole_e_Å": 0.53}, {"state": "the path's end", "is": "a minimum", "energy_eV": -1.55, "lengths_Å": {"Si72–F77": 1.61, "O79–H78": 0.97, "Ge46–H80": 1.54, "F77–H78": 2.0, "O79–H80": 2.78, "Si72–Ge46": 4.1}, "stiff_vibrations_per_cm": [1633, 2071, 2250, 2292, 3728, 3826, 3860], "bonded_neighbours_Å": {"Ge46": "H80 1.54, Ge39 2.43, Ge40 2.43, Ge37 2.44", "Si72": "H73 1.47, H74 1.48, F77 1.61, O75 1.62", "F77": "Si72 1.61", "H78": "O79 0.97", "O79": "H81 0.96, H78 0.97", "H80": "Ge46 1.54"}, "hirshfeld_charges_e": {"Ge46": 0.06, "Si72": 0.46, "F77": -0.18, "H78": 0.12, "O79": -0.29, "H80": -0.06}, "gap_eV": {"r²SCAN+rVV10": 1.48, "HSE06-D3(BJ)": 1.82}, "dipole_e_Å": 0.04}, {"state": "the surface after the step", "is": "a minimum", "lengths_Å": {"Ge46–H80": 1.54}, "stiff_vibrations_per_cm": [2038], "bonded_neighbours_Å": {"Ge46": "H80 1.54, Ge39 2.44, Ge40 2.44, Ge37 2.44", "H80": "Ge46 1.54"}, "hirshfeld_charges_e": {"Ge46": 0.05, "H80": -0.06}, "gap_eV": {"r²SCAN+rVV10": 1.49, "HSE06-D3(BJ)": 1.82}, "band_edges_from_the_vacuum_eV": {"r²SCAN+rVV10": {"highest_filled": -4.69, "lowest_empty": -3.2}, "HSE06-D3(BJ)": {"highest_filled": -4.87, "lowest_empty": -3.05}}, "dipole_e_Å": 0.0}, {"state": "the first leaving gas", "is": "a molecule of H₂O", "lengths_Å": {"O79–H78": 0.96}, "stiff_vibrations_per_cm": [1636, 3783, 3887], "bonded_neighbours_Å": {"H78": "O79 0.96", "O79": "H81 0.96, H78 0.96"}, "hirshfeld_charges_e": {"H78": 0.15, "O79": -0.31}, "homo_lumo_gap_eV": {"r²SCAN+rVV10": 7.2, "HSE06-D3(BJ)": 7.96}}, {"state": "the second leaving gas", "is": "a molecule of SiH₃OF", "lengths_Å": {"Si72–F77": 1.59}, "stiff_vibrations_per_cm": [2238, 2281, 3859], "bonded_neighbours_Å": {"Si72": "H73 1.47, H74 1.48, F77 1.59, O75 1.63", "F77": "Si72 1.59"}, "hirshfeld_charges_e": {"Si72": 0.48, "F77": -0.21}, "homo_lumo_gap_eV": {"r²SCAN+rVV10": 7.79, "HSE06-D3(BJ)": 8.29}}]}, "structures": {"about": "Positions in Å of the reacting groups and the atoms that hold them, with the vacuum along +z. The minima and saddles are r²SCAN+rVV10's. The slab is periodic in its plane, so two bonded atoms may be printed a cell apart.", "the path's start": "Ge37 2.02 8.07 14.07; Ge39 4.01 4.63 14.07; Ge40 5.99 8.06 14.06; Ge46 4.01 6.93 14.91; Si72 4.15 6.85 17.30; H73 2.92 6.19 17.79; H74 4.20 8.25 17.82; O75 5.46 5.98 17.71; H76 6.22 6.43 18.13; F77 7.50 7.28 18.88; H78 7.67 8.18 18.56; O79 7.92 9.60 18.07; H80 8.74 9.74 17.58; H81 7.21 9.92 17.48", "saddle 1": "Ge37 2.07 8.03 14.11; Ge39 3.99 4.70 14.10; Ge40 5.92 8.03 14.04; Ge46 4.02 6.93 15.15; Si72 3.11 6.64 17.63; H73 2.19 5.85 16.77; H74 2.65 8.04 17.75; O75 2.77 5.74 18.98; H76 3.32 5.89 19.75; F77 4.78 6.81 18.12; H78 5.74 7.74 17.77; O79 6.56 8.35 17.58; H80 7.20 7.81 17.01; H81 6.29 9.15 17.03", "saddle 2": "Ge37 2.11 8.02 14.13; Ge39 4.00 4.73 14.11; Ge40 5.88 8.00 14.03; Ge46 4.03 6.91 15.28; Si72 2.35 7.39 18.43; H73 2.51 5.96 18.14; H74 1.86 8.26 17.36; O75 1.46 7.50 19.78; H76 1.03 8.34 19.98; F77 3.84 7.98 18.81; H78 5.13 8.27 18.00; O79 6.04 8.43 17.59; H80 6.16 7.69 16.94; H81 6.00 9.29 17.01", "the path's end": "Ge37 2.01 8.08 14.09; Ge39 4.01 4.61 14.06; Ge40 6.01 8.08 14.10; Ge46 4.01 6.91 14.85; Si72 2.09 7.11 18.47; H73 2.01 5.78 17.85; H74 2.02 8.25 17.53; O75 0.93 7.17 19.60; H76 0.68 8.02 19.98; F77 3.54 7.23 19.16; H78 5.30 7.79 18.40; O79 6.06 8.05 17.87; H80 4.02 6.87 16.39; H81 5.94 8.99 17.71"}, "run_times": ["relaxations with the learned potential PET-MAD and D3(BJ) (76 atoms): 62 s on 8 vCPUs (AMD EPYC).", "search for the step's paths with the learned potential PET-MAD and D3(BJ) (81 atoms): 5,757 s on 16 vCPUs (AMD EPYC).", "starts for a second search with the learned potential PET-MAD and D3(BJ) (81 atoms): 204 s on 8 vCPUs (Intel Xeon).", "searches for saddles and their ends with a learned potential, and not DFT (81 atoms): 170 s on one shared H100.", "single points on a second search's paths with the learned potential PET-MAD and D3(BJ) (81 atoms): 64 s on 4 vCPUs (Intel Xeon).", "search for the lowest product with the learned potential PET-MAD and D3(BJ), 2 runs (78 to 81 atoms): 93 to 120 s each on 16 vCPUs (AMD EPYC, Intel Xeon).", "first guesses at the step's saddles with the learned potential PET-MAD and D3(BJ) (78 atoms): 189 s on 16 vCPUs (Intel Xeon).", "relaxations with a learned potential, and not DFT (72 atoms): 8 s on one shared H100.", "checks of the proposed structures with the learned potential PET-MAD and D3(BJ) (78 atoms): 31 s on 8 vCPUs (Intel Xeon).", "search for adsorbed complexes with the learned potential PET-MAD and D3(BJ), 2 runs (81 atoms): 439 to 648 s each on 16 vCPUs (AMD EPYC, Intel Xeon).", "single points of a molecule or a capped cluster in HSE06-D3(BJ), ωB97M-V, r²SCAN+rVV10, in a triple-zeta basis, in PySCF, 6 runs (2 to 18 atoms): 7 to 136 s each on 8 vCPUs (AMD EPYC).", "CCSD(T) of a molecule or a capped cluster in a triple-zeta basis, with MP2 in a quadruple-zeta one, in PySCF, 2 runs (14 to 18 atoms): 327 to 1,004 s each on 16 vCPUs (AMD EPYC).", "CCSD(T) of a molecule or a capped cluster in a triple-zeta basis, with MP2 in a quadruple-zeta one, in PySCF, 4 runs (2 to 6 atoms): 6 to 16 s each on 8 vCPUs (AMD EPYC).", "single points of a molecule or a capped cluster in HSE06-D3(BJ), ωB97M-V, r²SCAN+rVV10, in a triple-zeta basis, in PySCF, 4 runs (23 atoms): 142 to 219 s each on 16 vCPUs (Intel Xeon).", "CCSD(T) of a molecule or a capped cluster in a triple-zeta basis, with MP2 in a quadruple-zeta one, in PySCF, in which at least one calculation stopped for want of memory, 4 runs (23 atoms): 100 to 122 s each on 16 vCPUs (AMD EPYC, Intel Xeon).", "CCSD(T) of a molecule or a capped cluster in a triple-zeta basis, with MP2 in a quadruple-zeta one, in PySCF, 4 runs (23 atoms): 2,187 to 3,331 s each on 32 vCPUs (AMD EPYC, Intel Xeon)."]}